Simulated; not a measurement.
{"formula": "BaAl4O7", "space_group": "Pmn2_1", "property": "Bader charges", "method": {"name": "r²SCAN, with Bader's analysis of the density", "program": "our DFT code", "known_error": "In our tests on over 100 crystals, our DFT code's and VASP's mean charges of an element differed by 0.01 e in the median, and by about 0.3 e at most, in perchlorates, where our DFT code's match a calculation with all the electrons."}, "notes": ["Sites are numbered by element in the order of the structure's list, and are given only where an element's atoms differ by 0.05 e or more.", "A Bader charge is not an oxidation state: in a salt it's usually smaller, and in an alloy it also counts how the atoms share the space.", "Our own script averages the atoms' charges, and gives any maximum of the density on a bond between two like atoms of a non-metal or metalloid to those atoms.", "The remaining notes are on the crystal's structure and ground state.", "The gap in r²SCAN is typically 20 to 30% too narrow, by our tests."], "caution": "The crystal's structure or ground state is in some doubt; see the notes after the results.", "structure": {"cell": {"a": 12.823, "b": 5.151, "c": 4.902}, "sites": [["Ba", "2a", 0, 0.1774, 0], ["Al", "4b", 0.1188, 0.6794, 0.4802], ["Al", "4b", 0.2495, 0.1781, 0.4708], ["O", "2a", 0, 0.7966, 0.3668], ["O", "4b", 0.1324, 0.735, 0.8288], ["O", "4b", 0.1365, 0.3515, 0.4076], ["O", "4b", 0.2232, 0.8641, 0.3259]], "relaxed_in": "r²SCAN", "starting_structure": "a calculated one from the Alexandria database"}, "values": {"mean_charges_e": {"Ba": 1.69, "Al": 2.56, "O": -1.7}, "charges_of_unlike_sites_e": {"O1": -1.68, "O2": -1.69, "O3": -1.69, "O4": -1.74}, "mean_basin_volumes_Å3": {"Ba": 26.6, "Al": 3.5, "O": 17.3}}, "ground_state": {"method": "r²SCAN", "program": "our DFT code", "energy_above_hull_meV_per_atom": 38, "magnetic_order": "none"}, "notes_on_the_results": {"notes": ["The remaining notes are on the crystal's structure and ground state.", "Another structure of this formula, one built by analogy with a form of SrAl₄O₇, in space group C2/c, lies 21 meV per atom below the crystal."]}, "run_times": {"this_property": ["Our DFT code, r²SCAN single point with Bader charges (24 atoms, 120 k-points): 31 s on 4 vCPUs (AMD EPYC)."]}}